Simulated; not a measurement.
{"formula": "Ca2MnSbO6", "space_group": "P2_1/m", "property": "relaxed structure and formation energy", "method": {"name": "r²SCAN+U (U = 1.7 eV on Mn)", "program": "dft", "known_error": "On oxides and halides with a U in our tests, it missed measured formation enthalpies by 0.03 eV per atom and volumes by 1% on average. Its competing phases and elements may have used any of our builds. Put on one zero, their energies agreed within 0.13 meV per atom in nine of ten, but about one magnetic run in fifty ended in another state."}, "notes": ["A learned potential took the relaxation's first steps, and DFT finished it. No distortion of lower symmetry was looked for, except any that an order of spins or orbitals brings, so the crystal may be unstable against one.", "The values with spin–orbit coupling rest on a further run, with no atom moved and the spins started along c. All the others leave it out.", "The hull is built from a list of measured and predicted phases of these elements, in the same method. Most of those were relaxed by a learned potential and then loosely by DFT, which in a few left the potential's cell as it was.", "The energies of the metals with a U, and of O₂, F₂ and Cl₂, each have a shift that is fitted to measured formation enthalpies.", "A label such as Ca1 counts that element's sites, in the structure's order.", "The formation energy is relative to fcc Ca, Mn's fitted energy, rhombohedral Sb and O₂'s fitted energy.", "A real form can lie above another if it is made at high pressure or temperature. DFT can also misrank two forms, as r²SCAN puts rutile above anatase, and hcp Co above bcc.", "Its gap is called direct or indirect in the zone of the magnetic cell, which is twice as large as the crystal's primitive cell and folds its bands.", "In our tests on oxides, the gap in r²SCAN with a U missed measured ones by 0.5 eV on average, and was about as often too wide as too narrow.", "r²SCAN+U can choose the wrong magnetic order, or give one to a crystal that really has none."], "caution": "Some of these results are doubtful; see the notes after them.", "structure": {"cell": {"a": 5.525, "b": 7.615, "c": 5.613, "beta": 93.96}, "sites": [["Ca", "2e", 0.0205, 0.25, 0.56], ["Ca", "2e", 0.5081, 0.25, 0.0388], ["Mn", "2a", 0, 0, 0], ["Sb", "2d", 0.5, 0, 0.5], ["O", "2e", 0.6018, 0.25, 0.4625], ["O", "2e", 0.9194, 0.25, 0.9653], ["O", "4f", 0.1977, 0.0473, 0.2966], ["O", "4f", 0.32, 0.0497, 0.7787]], "relaxed_in": "r²SCAN+U (U = 1.7 eV on Mn)", "before_relaxation": {"source": "a calculated one from the Materials Project", "space_group": "P2_1/m", "cell": {"a": 5.594, "b": 7.718, "c": 5.686, "beta": 93.86}, "sites": [["Ca", "2e", 0.0213, 0.25, 0.5605], ["Ca", "2e", 0.5079, 0.25, 0.0385], ["Mn", "2a", 0, 0, 0], ["Sb", "2d", 0.5, 0, 0.5], ["O", "2e", 0.6051, 0.25, 0.4592], ["O", "2e", 0.9168, 0.25, 0.9632], ["O", "4f", 0.1976, 0.049, 0.2972], ["O", "4f", 0.3196, 0.0513, 0.7793]]}}, "values": {"formation_energy_eV_per_atom": -2.529, "energy_above_hull_meV_per_atom": 14, "band_gap_eV": 0.98, "gap_is_direct": false, "least_direct_gap_eV": 1.18, "density_g_per_cm3": 4.97, "volume_Å3_per_atom": 11.78, "magnetic_order": "antiferromagnetic", "kind_of_order_is_decided_in_this_method": true, "net_moment_μB_per_formula_unit": 0.0, "formation_energy_with_spin_orbit_eV_per_atom": -2.525, "band_gap_with_spin_orbit_eV": 0.98, "dimensions_of_bonding": 3, "is_polar": false, "nearest_neighbours_Å": {"Sb–O": 1.95, "Mn–O": 1.96, "Ca–O": 2.31}, "neighbours": {"Ca1": "8 O at 2.34 to 2.71 Å [2 more O at 3.29 to 3.35 Å]", "Ca2": "8 O at 2.31 to 2.79 Å [2 more O at 3.25 to 3.31 Å]", "Mn": "6 O (4 at 1.96 and 2 at 2.26 Å) [MnO₆ octahedron, uneven bonds]", "Sb": "6 O (2 at 1.95, 2 at 1.99 and 2 at 2.00 Å) [SbO₆ octahedron, angles 86 to 94°]", "O1": "2 Sb at 2.00 Å (144° apart) and 2 Ca at 2.34 and 2.40 Å", "O2": "2 Mn at 1.96 Å (152° apart) and 2 Ca at 2.34 and 2.38 Å", "O3": "1 Mn at 1.96 Å, 1 Sb at 1.99 Å (Mn–O–Sb 148°) and 3 Ca (1 at 2.39, 1 at 2.71 and 1 at 2.79 Å)", "O4": "1 Sb at 1.95 Å, 1 Mn at 2.26 Å and 3 Ca (1 at 2.31, 1 at 2.51 and 1 at 2.65 Å)"}, "shortest_distances_of_other_pairs_Å": {"Ca–Mn": 3.13, "Ca–Sb": 3.22, "Ca–Ca": 3.67, "Mn–Sb": 3.8, "Mn–Mn": 3.81, "Sb–Sb": 3.81}, "lowest_mixture_of_other_formulas": [{"formula": "Ca2Sb2O7", "space_group": "Imma", "share_of_atoms": 0.55, "formation_energy_eV_per_atom": -2.454, "structure_is_from": "the Materials Project"}, {"formula": "CaMn2O4", "space_group": "Pbcm", "share_of_atoms": 0.35, "formation_energy_eV_per_atom": -2.469}, {"formula": "CaO", "space_group": "Fm-3m", "share_of_atoms": 0.1, "formation_energy_eV_per_atom": -3.293, "structure_is_from": "the Materials Project"}], "energy_above_that_mixture_meV_per_atom": 14}, "notes_on_the_results": {"notes": ["Through its 8 O, Ca1 shares faces with 2 Mn, edges with 4 Ca and 4 Sb, and corners with 6 Ca and 2 Mn. Through its 8 O, Ca2 shares faces with 2 Sb, edges with 4 Ca and 4 Mn, and corners with 6 Ca and 2 Sb. Through its 6 O, Mn shares faces with 2 Ca, edges with 4 Ca, and corners with 2 Ca, 2 Mn (Mn–O–Mn 152°) and 4 Sb. Through its 6 O, Sb shares faces with 2 Ca, edges with 4 Ca, and corners with 2 Ca, 4 Mn and 2 Sb (Sb–O–Sb 144°).", "Another structure of this formula, one from the Materials Project in space group P-1, lies 13 meV per atom below the crystal. That structure has a formation energy of −2.542 eV per atom and 11.7 Å³ per atom, and is listed with 20 atoms in its primitive cell. On its own mesh of k-points, that structure's gap is 1.1 eV in r²SCAN+U (a full calculation may find another magnetic order, and a gap that differs by about 1 eV).", "The relaxed crystal is itself among the listed phases, one from the Materials Project, and the Materials Project or the COD lists a sample in its space group.", "Occupations of the d shells' natural orbitals, out of 1 for each spin, with U = 1.7 eV on Mn: Mn, majority 1.00 × 2, 0.99, 0.97, 0.47 and minority 0.23, 0.13, 0.09, 0.07, 0.06.", "The electrons with a U may settle in several states, and this is the lowest that a search found in this cell."]}, "run_times": {"relaxation_and_ground_state": ["r²SCAN+U single point, 4 runs (spin-polarised): from 16 s (20 atoms, 36 k-points) to 22 s (40 atoms, 12 k-points, light settings) on 4 vCPUs, summing to 75 s.", "r²SCAN+U single point, 21 runs (spin-polarised): from 8 s (20 atoms, 90 k-points, light settings) to 31 s (40 atoms, 42 k-points, light settings) on 16 vCPUs, summing to 6.0 min.", "r²SCAN+U search for the lowest filling of the orbitals, 2 runs (spin-polarised, light settings): 13 s (20 atoms, 12 k-points) and 30 s (40 atoms, 6 k-points) on 4 vCPUs.", "r²SCAN+U relaxation (20 atoms, 90 k-points, spin-polarised, 6 steps): 21 s on 16 vCPUs (AMD EPYC).", "r²SCAN+U single point with band energies, 3 runs (40 atoms, spin-polarised): from 19 s (30 k-points, bands at 12 k-points) to 81 s (84 k-points, bands at 87 k-points) on 16 vCPUs (AMD EPYC), summing to 2.2 min.", "r²SCAN+U+SOC single point with band energies (40 atoms, 30 k-points, bands at 12 k-points): 6.6 min on 16 vCPUs (AMD EPYC).", "Together these used 4.2 vCPU-hours."]}}